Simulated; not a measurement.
{"formula": "YbAuCd", "space_group": "Pnma", "property": "electric field gradients and quadrupole couplings", "method": {"name": "r²SCAN", "program": "dft", "known_error": "These runs use's own PAW data, which differ from the ground state's."}, "notes": ["The gradients are for atoms at rest. Vzz is the tensor's principal value of largest size. A coupling is the size of eQVzz/h, for the isotope's tabulated quadrupole moment Q (Stone, IAEA, INDC(NDS)-0833, 2021).", "Spin–orbit coupling is left out, which can move the gradients at and beside Yb and Au. In our tests it moved some heavy elements' by next to nothing, and Bi's in Bi₂Se₃ by over half.", "The remaining notes are on the crystal's structure and ground state.", "r²SCAN binds trivalent Yb too weakly, by about 0.6 eV for each Yb atom beyond its usual error, and divalent YbCl₂ by 0.4, in our tests against measurement. It also puts Yb's filled 4f levels too high, which narrows the gap of a compound of divalent Yb or closes it."], "caution": "Some of these results are doubtful; see the notes after them.", "structure": {"cell": {"a": 7.258, "b": 4.298, "c": 8.79}, "sites": [["Yb", "4c", 0.0482, 0.25, 0.1806], ["Au", "4c", 0.2415, 0.25, 0.8688], ["Cd", "4c", 0.1387, 0.25, 0.558]], "relaxed_in": "r²SCAN", "starting_structure": "a measured one from the Crystallography Open Database"}, "values": {"sites": {"Yb": {"Vzz_1e21_V_per_m2": null}, "Au": {"Vzz_1e21_V_per_m2": 19.6, "asymmetry": 0.88, "Vzz_axis": "at 76° to its shortest bond (to Cd)", "isotope": "197Au", "quadrupole_coupling_size_MHz": 260, "highest_NQR_line_MHz": 146}, "Cd": {"Vzz_1e21_V_per_m2": -6.04, "asymmetry": 0.12}}}, "ground_state": {"method": "r²SCAN", "program": "dft", "energy_above_hull_meV_per_atom": 0, "magnetic_order": "none"}, "notes_on_the_results": {"notes": ["In 10²¹ V/m², Vzz comes out as +6.74 (asymmetry 0.30) at Yb. That isn't given as a value, since the f shell may be partly filled, and this calculation can't be relied on for which of its orbitals are filled.", "By Löwdin's projections in the DFT code, Au's d orbitals hold 9.68 electrons, and dxy + dx²−y² − (dxz + dyz)/2 − dz² is +0.01, with z along the axis of Vzz. These counts move charge from anions to cations, so they compare only between sites with like neighbours, and to about 0.03 electron. A positive imbalance makes Vzz more positive, but uneven p orbitals, which aren't counted, often outweigh it.", "The gradient at Au is less sure than the known error says. Those of linear gold(I) were 11 to 38% too small, and those of square-planar gold(III) up to 1.9 mm/s off, most of all where the measured one is near zero.", "At Cd, a coarser mesh of k-points may change the gradient by up to a quarter, or by 0.04 × 10²¹ V/m² where it is small.", "Where the asymmetry is near 1, Vzz's sign and axis say little."]}, "run_times": {"this_property": ["r²SCAN single point with electric field gradients (12 atoms, 720 k-points): 3.8 min on 4 vCPUs (Intel Xeon).", "r²SCAN single point with electric field gradients on a coarser k-mesh as a check (12 atoms, 320 k-points): 72 s on 4 vCPUs (Intel Xeon).", "r²SCAN single point (12 atoms, 320 k-points): 32 s on 16 vCPUs (AMD EPYC).", "Together these used 29 vCPU-minutes."]}}